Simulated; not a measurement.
{"formula": "VO2", "space_group": "Imm2", "property": "relaxed structure and formation energy", "method": {"name": "r²SCAN+U (U = 1 eV on V)", "program": "dft", "known_error": "On oxides and halides with a U in our tests, it missed measured formation enthalpies by 0.03 eV per atom and volumes by 1% on average. Its competing phases and elements may have used any of our builds. Put on one zero, their energies agreed within 0.13 meV per atom in nine of ten, but about one magnetic run in fifty ended in another state."}, "notes": ["A learned potential took the relaxation's first steps, and DFT finished it. No distortion of lower symmetry was looked for, except any that an order of spins or orbitals brings, so the crystal may be unstable against one.", "The hull is built from a list of measured and predicted phases of these elements, in the same method. Most of those were relaxed by a learned potential and then loosely by DFT, which in a few left the potential's cell as it was.", "The energies of the metals with a U, and of O₂, F₂ and Cl₂, each have a shift that is fitted to measured formation enthalpies.", "A label such as V1 counts that element's sites, in the structure's order.", "The formation energy is relative to V's fitted energy and O₂'s fitted energy.", "Its gap is called direct or indirect in the zone of the magnetic cell, which is twice as large as the crystal's primitive cell and folds its bands.", "In our tests on six oxides and oxyhalides of Ti or V with one d electron, the gap in r²SCAN with a U was 0.1 to 0.7 eV too narrow in three, but about 0.8 too wide in the three whose measured gaps are only 0.1 to 0.2 eV.", "r²SCAN+U can choose the wrong magnetic order, or give one to a crystal that really has none.", "A U can give moments to a compound with one d electron that really has none, as it does the metal SrVO₃, and VO₂, whose ions really pair.", "With a U, an order of the d orbitals can distort a crystal far more than it really does."], "caution": "Some of these results are doubtful; see the notes after them.", "values": {"formation_energy_eV_per_atom": -2.436, "energy_above_hull_meV_per_atom": 29, "band_gap_eV": 0.87, "gap_is_direct": false, "least_direct_gap_eV": 0.99, "density_g_per_cm3": 4.09, "volume_Å3_per_atom": 11.23, "magnetic_order": "antiferromagnetic", "kind_of_order_is_decided_in_this_method": true, "net_moment_μB_per_formula_unit": 0.0, "dimensions_of_bonding": 3, "is_polar": true, "nearest_neighbours_Å": {"V–O": 1.68}, "neighbours": {"V1 and V3": "6 O at 1.68 to 2.16 Å [VO₆ octahedron, uneven bonds, angles 73 to 100°]", "V2": "6 O (2 at 1.69, 2 at 1.95 and 2 at 2.19 Å, the nearest two 102° apart) [VO₆ octahedron, uneven bonds, angles 72 to 102°]", "O1, O2 and O3": "4 V at 1.94 to 2.19 Å", "O4 and O5": "2 V at 1.68 to 1.87 Å (168 to 177° apart)"}, "shortest_distances_of_other_pairs_Å": {"V–V": 3.07}, "lowest_mixture_of_other_formulas": [{"formula": "V8O15", "space_group": "P-1", "share_of_atoms": 0.548, "formation_energy_eV_per_atom": -2.483, "structure_is_from": "the Materials Project"}, {"formula": "V6O13", "space_group": "C2/m", "share_of_atoms": 0.452, "formation_energy_eV_per_atom": -2.405, "structure_is_from": "the Materials Project"}], "energy_above_that_mixture_meV_per_atom": 12}, "measured": ["Measured on VO2 (P21/c): band gap 0.7 eV (300 K).", "Measured on VO2 (monoclinic M1, P21/c): band gap 0.6 eV.", "Measured on VO2 (P21/c): density 4.65 g/cm³ (specific gravity).", "Measured on VO2 (monoclinic, P21/c): density 4.65 g/cm³ (X-ray density).", "Measured on V2O4 (P21/c): formation enthalpy -342 kcal/mol (298 K).", "Measured on VO2 (distorted TiO2 type, P21/c): formation enthalpy -718 kJ/mol.", "Measured on VO2 (P21/c): formation enthalpy -717.6 kJ/mol, or -2.479 eV/atom (298.15 K).", "Measured on VO2 (P21/c): optical gap 0.6 eV (threshold of d-d transitions, optical absorption).", "Measured on VO2 (P21/c): volume 9.79 Å³/atom (diffraction).", "Measured on VO2 (P21/c): volume 9.84 Å³/atom (diffraction)."], "structure": {"cell": {"a": 3.789, "b": 8.419, "c": 8.45}, "sites": [["V", "2a", 0, 0, 0], ["V", "2a", 0, 0, 0.4049], ["V", "4d", 0, 0.2954, 0.7015], ["O", "2b", 0, 0.5, 0.5465], ["O", "2b", 0, 0.5, 0.848], ["O", "4d", 0, 0.1523, 0.1945], ["O", "4d", 0, 0.1556, 0.5311], ["O", "4d", 0, 0.1598, 0.8472]], "relaxed_in": "r²SCAN+U (U = 1 eV on V)", "before_relaxation": {"source": "a calculated one from the Materials Project", "space_group": "I4/mmm", "cell": {"a": 8.427, "c": 3.775}, "sites": [["V", "8i", 0.2953, 0, 0], ["O", "8h", 0.1573, 0.1573, 0], ["O", "8j", 0.1512, 0.5, 0]]}}, "notes_on_the_results": {"notes": ["The crystal's relaxation began in space group I4/mmm with 12 atoms in the primitive cell, and didn't keep that symmetry.", "Through its 6 O, each V shares edges with 5 V, and corners with 4 V (V–O–V 152 to 177°).", "The crystal lies 29 meV per atom above another structure of this formula, one from our own calculations in space group P2_1/c. That structure has a formation energy of −2.465 eV per atom and 9.8 Å³ per atom, and is listed with 12 atoms in its primitive cell. On its own mesh of k-points, that structure's gap is 0.6 eV in r²SCAN+U (a full calculation may find another magnetic order, and a gap that differs by about 1 eV).", "Another structure of this formula, a measured one (COD 3000344) in space group P2_1/c, lies 20 meV per atom below the crystal.", "Occupations of the d shells' natural orbitals, out of 1 for each spin, with U = 1 eV on V: V3, majority 0.85, 0.43, 0.33, 0.31, 0.27 and minority 0.30, 0.26, 0.19, 0.18, 0.12; V2, majority 0.52, 0.43, 0.36, 0.35, 0.31 and minority 0.33, 0.30, 0.25, 0.20, 0.18; V1, majority 0.91, 0.75, 0.28, 0.27, 0.18 and minority 0.25, 0.24, 0.13, 0.11, 0.10.", "The electrons with a U may settle in several states, and this is the lowest that a search found in this cell. The orbitals with a U have less symmetry than the starting structure, and the atoms were free to follow."]}, "run_times": {"relaxation_and_ground_state": ["The learned potential PET-OMat, first guess at the structure, which DFT may not use (12 atoms): 14 s on 4 vCPUs (AMD EPYC).", "r²SCAN+U single point, 23 runs: from 7 s (12 atoms, 160 k-points, light settings) to 47 s (12 atoms, 144 k-points, spin-polarised, light settings) on 4 vCPUs (AMD EPYC), summing to 9.3 min.", "r²SCAN+U single point, 18 runs (spin-polarised): from 8 s (24 atoms, 72 k-points, light settings) to 49 s (24 atoms, 96 k-points, light settings) on 16 vCPUs, summing to 5.6 min.", "r²SCAN+U search for the lowest filling of the orbitals, 3 runs (spin-polarised, light settings): from 32 s (24 atoms, 9 k-points) to 2.9 min (12 atoms, 24 k-points) on 4 vCPUs (AMD EPYC), summing to 4.8 min.", "r²SCAN+U relaxation, 13 runs (spin-polarised): from 15 s (12 atoms, 320 k-points, 2 steps) to 75 s (24 atoms, 72 k-points, 10 steps) on 16 vCPUs, summing to 8.0 min.", "r²SCAN+U single point, 2 runs (12 atoms, 144 k-points, spin-polarised, light settings): 30 to 45 s each on 4 vCPUs (AMD EPYC).", "r²SCAN+U single point, 7 runs (24 atoms, spin-polarised, light settings): from 15 s (72 k-points) to 35 s (80 k-points) on 16 vCPUs (AMD EPYC), summing to 3.1 min.", "r²SCAN+U single point with band energies, 3 runs (24 atoms, 180 k-points, spin-polarised): from 51 s (bands at 30 k-points) to 77 s (bands at 141 k-points) on 16 vCPUs (AMD EPYC), summing to 3.0 min.", "Together these used 6.3 vCPU-hours."]}}